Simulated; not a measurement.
{"formula": "ZnIn2GeO6", "space_group": "R3", "property": "second-order optical susceptibility", "method": {"name": "r²SCAN perturbation theory to third order, for the electrons at low frequency with the ions held", "program": "The DFT code, with our own scripts for the figures over directions", "known_error": "In our tests on 17 crystals with gaps over 1.5 eV in r²SCAN, a main entry was typically 15% from the one measured with infrared light and at worst 3 times it, in NaNO₂, and small entries were far rougher."}, "notes": ["The response has local fields but no excitons, and keeps r²SCAN's own gap, which is about 2.1 eV on its k-mesh, though a mesh can miss the band edges.", "d is half of χ⁽²⁾, in Voigt's notation with x along a and z along c. Symmetry, and Kleinman's at low frequency, gives the entries that aren't listed, and all change sign in the inverted crystal.", "A powder's d is Kurtz and Perry's root mean square over orientations, which ignores phase matching. The largest d is a size, without its sign.", "r²SCAN can make the gap of an oxide of Zn far too narrow and the electrons' response too large, as in our tests it made ZnO's d₃₃ three times what Zu et al. (arXiv:2304.14532) measured.", "The remaining notes are on the crystal's structure and ground state.", "The gap of an oxide of Zn, Cd, In or tetravalent Sn in r²SCAN is often half the real one."], "structure": {"cell": {"a": 5.274, "c": 13.934}, "sites": [["Zn", "3a", 0, 0, 0], ["In", "3a", 0, 0, 0.2237], ["In", "3a", 0, 0, 0.7317], ["Ge", "3a", 0, 0, 0.5191], ["O", "9b", 0.0188, 0.726, 0.6114], ["O", "9b", 0.0468, 0.34, 0.1192]], "relaxed_in": "r²SCAN", "starting_structure": "a calculated one from the Alexandria database"}, "values": {"powder_d_pm_per_V": 1.62, "largest_d_with_pump_and_harmonic_polarised_alike_pm_per_V": 2.4, "light_polarised_for_that_d": "at θ = 69° from z and φ = −7° from x", "d_pm_per_V": {"d11": 1.59, "d33": -1.41, "d31": 1.16, "d22": 0.59}, "refractive_indices_for_light_polarised": {"across c": 2.091, "along c": 2.038}, "miller_ratio_pm_per_V": 0.045}, "ground_state": {"method": "r²SCAN", "program": "dft", "energy_above_hull_meV_per_atom": 45, "magnetic_order": "none"}, "notes_on_the_results": {"notes": ["Miller's ratio is the powder's d over the cube of the mean linear susceptibility. The run bounds its own numerical error at 0.01 pm/V in an entry of d."]}, "run_times": {"this_property": ["r²SCAN DFPT Raman tensors and χ⁽²⁾ with their ground state (10 atoms, 5×5×5 k-mesh, 6×6×6 k-mesh for the density and further k-points of its own for the field's response): 4.1 min on 16 vCPUs (Intel Xeon)."]}}